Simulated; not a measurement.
{"formula": "GaP", "space_group": "F-43m", "property": "a dopant's or impurity's charge states, levels and formation energy", "of": {"defect": "Ge on P's site"}, "series": ["Guests on P's site in GaP (F-43m)", "Ge on P's site in different crystals"], "results": {"r²SCAN": {"method": {"name": "r²SCAN supercell at one k-point, searched from several starting structures in PBEsol, corrected for its size, and set against HSE06's band edges, with the energies of the states that are stable or nearly so from a larger supercell of 128 atoms", "program": "VASP 6.6.1 for the supercells and the alignment of the band edges, and our DFT code for the host's permittivities, gap in HSE06 and competing phases, with our own scripts for the search, the relaxations and the size correction", "known_error": "As it's run here, 23 levels of single acceptors were 0.20 eV from measured ones on average, or 48% of their mean depth, and mostly too deep. It gave no value for 1 more, which may be the harder ones. The tests of the method as it's run here weren't blind: the calculation, and our rules for which values count, were refined after results on those cases had been seen, though nothing was fitted to them. With earlier builds and no larger supercell, a blind test missed our pass mark on 15 acceptors, whose depths were 0.20 eV from measured ones on average (75% of the mean depth), and mostly too large. Formation energies were checked only for 8 interstitial 3d metals in Si, and were 0.43 eV (16%) from measured ones on average, and mostly too low.", "formation_energies": "They are VASP's, all shifted by under 0.01 eV, which is our DFT code's difference from it on single points at a charge of −1, each with its own elements. That is because VASP's PAW files here are lighter."}, "values": {"host_band_gap_in_HSE06_eV": 2.26, "stable_charges": [0, -1], "further_charges_may_be_stable": true, "transition_levels": [{"charges": "0/-1", "above_valence_band_eV": 0.26, "below_conduction_band_eV": 2.0}], "formation_energy_with_fermi_level_at_valence_band_top_eV": {"0": 1.18, "-1": 1.44}, "formation_energy_with_fermi_level_in_mid_gap_eV": 0.31, "growth_for_these_energies": {"favours_the_defect": "most", "chemical_potentials_from_elements_at_0_K_eV": {"Ge": 0.0, "P": -1.05}, "in_equilibrium_with": ["elemental Ga", "elemental Ge"]}, "unpaired_electrons": {"0": 1, "-1": 0}}, "bader_charges": {"method": "Bader's partition of r²SCAN's density in our DFT code, on VASP's structures and spins, in units of e. They are usually much smaller than formal charges.", "by_the_cell's_charge": {"0": {"guest": -0.4, "atom_that_it_replaces": -0.92, "nearest_neighbours": [{"element": "Ga", "count": 4, "mean_charge": 0.75, "in_the_perfect_crystal": 0.92}]}, "−1": {"guest": -0.46, "atom_that_it_replaces": -0.92, "nearest_neighbours": [{"element": "Ga", "count": 4, "mean_charge": 0.73, "in_the_perfect_crystal": 0.92}]}}}, "second_code": {"method": "Our DFT code repeated the stable states in r²SCAN as single points on VASP's structures and spins, with its own PAW files and its own energies of the elements. It then searched each for a lower electronic state, with the spin free and the atoms held. The structures, the band edges, any change in a larger supercell and any hydrogen-like estimate are taken from the first calculation, so those aren't checked.", "levels_above_valence_band": {"(0/−1)": {"VASP_eV": 0.26, "dft_eV": 0.26, "difference_as_percent_of_the_gap": -0.3}}, "formation_energy_from_the_elements_in_mid_gap": {"VASP_eV": 1.36, "dft_eV": 1.36, "difference_as_percent": -0.1}, "search_by_charge": {"0": "It found no state more than 0.05 eV lower.", "−1": "It found no state more than 0.05 eV lower."}}}, "HSE06": {"method": {"name": "HSE06 supercell at one k-point, with the atoms relaxed from where r²SCAN left them after a search in PBEsol, and corrected for its size, with r²SCAN's changes of energy in a larger supercell of 128 atoms", "program": "Our DFT code, after the semilocal runs in VASP 6.6.1, with our own scripts for the search, the relaxations and the size correction", "known_error": "As it's run here, 22 levels of single acceptors were 0.12 eV from measured ones on average, or 29% of their mean depth. It gave no value for 2 more, which may be the harder ones. The tests of the method as it's run here weren't blind: the calculation, and our rules for which values count, were refined after results on those cases had been seen, though nothing was fitted to them."}, "values": {"host_band_gap_eV": 2.26, "stable_charges": [1, 0, -1], "transition_levels": [{"charges": "+1/0", "above_valence_band_eV": 0.1, "below_conduction_band_eV": 2.16}, {"charges": "0/-1", "above_valence_band_eV": 0.4, "below_conduction_band_eV": 1.86}], "capture_of_a_carrier": {"charge_before": 0, "captures": "electron", "zero_phonon_line_eV": 1.86, "relaxation_energy_eV": 0.25, "mean_phonon_energy_meV": 33, "huang_rhys_factor": 7.8, "classical_barrier_to_nonradiative_capture_eV": 2.54, "emission_peak_if_radiative_eV": 1.6, "emission_width_at_300_K_eV": 0.29}}}, "DD-RSH-CAM": {"method": {"name": "DD-RSH-CAM supercell at one k-point, with the atoms relaxed from where r²SCAN left them after a search in PBEsol, and corrected for its size, with r²SCAN's changes of energy in a larger supercell of 128 atoms", "program": "Our DFT code, after the semilocal runs in VASP 6.6.1, with our own scripts for the search, the relaxations and the size correction", "known_error": "As it's run here, 20 levels of single acceptors were 0.53 eV from measured ones on average, or 122% of their mean depth, and mostly too deep. We count that as a miss. It gave no value for 4 more, which may be the harder ones. The tests of the method as it's run here weren't blind: the calculation, and our rules for which values count, were refined after results on those cases had been seen, though nothing was fitted to them."}, "values": {"host_band_gap_eV": 2.31, "stable_charges": [1, 0, -1], "transition_levels": [{"charges": "+1/0", "above_valence_band_eV": 0.2, "below_conduction_band_eV": 2.11}, {"charges": "0/-1", "above_valence_band_eV": 0.51, "below_conduction_band_eV": 1.8}], "capture_of_a_carrier": {"charge_before": 0, "captures": "electron", "zero_phonon_line_eV": 1.8, "relaxation_energy_eV": 0.25, "mean_phonon_energy_meV": 32, "huang_rhys_factor": 7.7, "classical_barrier_to_nonradiative_capture_eV": 2.39, "emission_peak_if_radiative_eV": 1.55, "emission_width_at_300_K_eV": 0.28}}}}, "formation_energy_from_the_elements_in_mid_gap": {"about": "The guest comes from its element at 0 K, and any atom that it replaces returns to its own, so no compound limits their chemical potentials. The Fermi level is in the middle of HSE06's gap, and each method has its own lowest charge there. The elements have r²SCAN's structures and magnetic orders in each method, but for weak moments and moves worth under 0.05 eV, and any change that r²SCAN found in a larger supercell is added in each. Unless it's noted otherwise, the r²SCAN and rev-vdW-DF2 values are VASP's, shifted by our DFT code's difference from it on single points in r²SCAN. The HSE06 value comes from the same code and supercells as its levels, with no dispersion forces. The rev-vdW-DF2 value comes from single points in VASP on r²SCAN's structures and spins, at each charge within 0.5 eV of the lowest in r²SCAN. HSE06's and rev-vdW-DF2's formation energies haven't been checked against measurements.", "r²SCAN": {"program": "VASP, shifted towards our DFT code", "charge": -1, "energy_eV": 1.36}, "HSE06": {"program": "our DFT code", "charge": -1, "energy_eV": 1.46, "by_charge_with_fermi_level_at_valence_band_top_eV": {"+1": 2.08, "0": 2.18, "−1": 2.58}}, "rev-vdW-DF2": {"program": "VASP, shifted towards our DFT code", "charge": -1, "energy_eV": 1.21}, "agreement": {"on_the_sign": "they agree", "spread_eV": 0.25, "spread_as_percent_of_the_mean_size": 19}}, "explaining_quantities": {"about": "These are for the first supercell, and the charges that came out stable, except those whose energy is only an estimate. Each functional relaxes from the last one's structure, and stops once it's predicted to gain under 8 meV more (16 in r²SCAN, after its first step), so distances may be a few hundredths of an Å off its own minimum, or still the last one's. One k-point can split bonds that should be equal, by as much as 6% for a soft centre in a narrow gap, and so a splitting of that size doesn't show a real distortion. A guest's move off its site may be false too. Orbitals are Kohn–Sham ones at the supercell's one k-point, which misses the band edges, and count from that functional's own valence-band top with no correction for the cell's charge, so they aren't transition levels. The nearest atoms needn't all be bonded.", "host_band_edges_on_r²SCAN's_structure_with_the_mean_potentials_aligned": {"r²SCAN": {"valence_band_top_eV": 0.0, "conduction_band_bottom_eV": 1.85}, "HSE06": {"valence_band_top_eV": -0.25, "conduction_band_bottom_eV": 2.01}}, "host_static_permittivity_in_r²SCAN_principal_values": [11.4, 11.4, 11.4], "r²SCAN": {"moments_and_shares": "within VASP's atomic spheres", "nearest_atoms_of_the_replaced_atom_Å": {"Ga": [2.36, 2.36, 2.36, 2.36]}, "by_charge": {"0": {"no_atom_moved_in_this_functional": true, "nearest_atoms_Å": {"Ga": [2.36, 2.36, 2.42, 2.42]}, "guest_off_its_site_Å": 0.02, "largest_move_of_a_host_atom_Å": 0.06, "the_cell's_moment_μB": 1, "highest_filled_orbital": {"eV": 0.06, "percent_on_the_guest": 11}, "lowest_empty_orbital": {"eV": 0.31, "percent_on_the_guest": 18}}, "-1": {"no_atom_moved_in_this_functional": true, "nearest_atoms_Å": {"Ga": [2.36, 2.36, 2.36, 2.36]}, "guest_off_its_site_Å": 0.02, "largest_move_of_a_host_atom_Å": 0.02, "the_cell's_moment_μB": 0, "highest_filled_orbital": {"eV": 0.19, "percent_on_the_guest": 15}, "lowest_empty_orbital": {"eV": 2.29, "percent_on_the_guest": 1}}}}, "HSE06": {"moments_and_shares": "Hirshfeld's and Voronoi's, in our DFT code", "nearest_atoms_of_the_replaced_atom_Å": {"Ga": [2.36, 2.36, 2.36, 2.36]}, "by_charge": {"+1": {"nearest_atoms_Å": {"Ga": [2.38, 2.38, 2.55, 2.55]}, "guest_off_its_site_Å": 0.1, "largest_move_of_a_host_atom_Å": 0.18, "the_cell's_moment_μB": 0, "highest_filled_orbital": {"eV": -0.34, "percent_on_the_guest": 21}, "lowest_empty_orbital": {"eV": 0.52, "percent_on_the_guest": 22}}, "0": {"nearest_atoms_Å": {"Ga": [2.38, 2.38, 2.46, 2.46]}, "guest_off_its_site_Å": 0.04, "largest_move_of_a_host_atom_Å": 0.1, "the_cell's_moment_μB": 1, "moment_on_the_guest_μB": 0.25, "highest_filled_orbital": {"eV": 0.02, "percent_on_the_guest": 11}, "lowest_empty_orbital": {"eV": 0.71, "percent_on_the_guest": 22}}, "-1": {"no_atom_moved_in_this_functional": true, "nearest_atoms_Å": {"Ga": [2.36, 2.36, 2.36, 2.36]}, "guest_off_its_site_Å": 0.02, "largest_move_of_a_host_atom_Å": 0.02, "the_cell's_moment_μB": 0, "highest_filled_orbital": {"percent_on_the_guest": 14}, "lowest_empty_orbital": {"eV": 2.72, "percent_on_the_guest": 1}}}}, "DD-RSH-CAM": {"moments_and_shares": "Hirshfeld's and Voronoi's, in our DFT code", "nearest_atoms_of_the_replaced_atom_Å": {"Ga": [2.36, 2.36, 2.36, 2.36]}, "by_charge": {"+1": {"nearest_atoms_Å": {"Ga": [2.38, 2.38, 2.55, 2.55]}, "guest_off_its_site_Å": 0.1, "largest_move_of_a_host_atom_Å": 0.18, "the_cell's_moment_μB": 0, "highest_filled_orbital": {"eV": -0.29, "percent_on_the_guest": 22}, "lowest_empty_orbital": {"eV": 0.68, "percent_on_the_guest": 22}}, "0": {"nearest_atoms_Å": {"Ga": [2.39, 2.39, 2.46, 2.46]}, "guest_off_its_site_Å": 0.04, "largest_move_of_a_host_atom_Å": 0.1, "the_cell's_moment_μB": 1, "moment_on_the_guest_μB": 0.26, "highest_filled_orbital": {"eV": 0.04, "percent_on_the_guest": 12}, "lowest_empty_orbital": {"eV": 0.86, "percent_on_the_guest": 23}}, "-1": {"nearest_atoms_Å": {"Ga": [2.37, 2.37, 2.38, 2.38]}, "guest_off_its_site_Å": 0.02, "largest_move_of_a_host_atom_Å": 0.02, "the_cell's_moment_μB": 0, "highest_filled_orbital": {"eV": 0.2, "percent_on_the_guest": 17}, "lowest_empty_orbital": {"eV": 2.78, "percent_on_the_guest": 1}}}}}, "structure": {"host": {"relaxed_in": "r²SCAN", "relaxed_by": "our DFT code", "cell": {"a": 5.452}, "sites": [["Ga", "4a", 0, 0, 0], ["P", "4c", 0.25, 0.25, 0.25]], "starting_structure": "a measured one from the Crystallography Open Database"}, "defect_in_r²SCAN": {"supercell_vectors_Å": [[-8.178, 0.0, 8.178], [0.0, 8.178, 8.178], [-8.178, 8.178, 0.0]], "the_16_nearest_atoms_from_the_guest_by_charge_Å": {"0": [["Ga", 1.37, -1.35, 1.37], ["Ga", -1.37, -1.35, -1.37], ["Ga", -1.37, 1.45, 1.37], ["Ga", 1.37, 1.45, -1.37], ["P", -2.72, 0.01, 2.72], ["P", 2.72, 0.01, -2.72], ["P", 2.73, -2.72, 0.01], ["P", 0.01, -2.72, 2.73], ["P", -2.73, -2.72, -0.01], ["P", -0.01, -2.72, -2.73], ["P", -2.73, 0.0, -2.73], ["P", 2.73, 0.0, 2.73], ["P", -2.74, 2.76, 0.0], ["P", 0.0, 2.76, -2.74], ["P", 2.74, 2.76, 0.01], ["P", 0.01, 2.76, 2.74]], "-1": [["Ga", -1.37, 1.34, 1.37], ["Ga", 1.37, 1.34, -1.37], ["Ga", -1.35, -1.38, -1.35], ["Ga", 1.35, -1.38, 1.35], ["P", 0.02, 2.71, -2.73], ["P", -2.73, 2.71, 0.02], ["P", -0.01, 2.71, 2.73], ["P", -2.72, -0.04, -2.72], ["P", 2.74, 2.71, -0.01], ["P", 2.73, -0.03, 2.73], ["P", -2.74, -0.01, 2.74], ["P", 2.74, -0.02, -2.74], ["P", -0.01, -2.75, -2.73], ["P", 0.01, -2.75, 2.73], ["P", 2.73, -2.75, 0.01], ["P", -2.73, -2.75, -0.01]]}}}, "notes": {"on all the methods": ["Charges from +3 to −1 were calculated, in a supercell of 54 atoms whose images lie 11.6 Å apart. There, at one mean-value k-point, away from Γ, VASP relaxed 31 defect structures with PBEsol, and then, with r²SCAN, the best at each charge that the defect held. A relaxation stops, often at its first step in the second functional, once it is predicted to gain under 4 meV more in the first or 8 meV in the second (16 after its first step), and that gain is counted. One that runs out of steps may have up to 50 meV left. The size correction (after Kumagai and Oba) uses a static permittivity of 11.4. Of the structures in PBEsol, 16 began from random distortions, at charges of +2, +1, 0 and −1. Where PBEsol left other forms near the best there, the lowest few were relaxed in r²SCAN too. That stage found no clearly lower state that is counted. Its best at +3 was so far from stable in PBEsol that it was taken no further.", "Only the nearest neighbours are listed, so longer bonds may be left out.", "Every value leaves out spin–orbit coupling, which in r²SCAN narrows the host's gap by 0.03 eV (1%).", "The host was relaxed with its symmetry kept. On a coarser k-mesh that both codes took, VASP's gap with the supercell's PAW files differs from our DFT code's in HSE06 by +0.000 eV (+0.0%), and in DD-RSH-CAM by +0.011 eV (+0.5%).", "DD-RSH-CAM's share of exact exchange comes from the electronic permittivity in r²SCAN, and wasn't made self-consistent. Fitted to the screening in the random-phase approximation on r²SCAN's bands, its inverse range is 1.25 Å⁻¹.", "The search can still miss a lower structure. In 91 settled defects of a random sample, twelve further random starting structures at each charge that they held lowered the least energy at some Fermi level by over 0.1 eV in 11, in r²SCAN's first supercell. The median of those falls was 0.4 eV (17% of the gap), and the largest 1.9 eV. Counting unstable charges too, 27 of 424 states fell by over 0.1 eV. This record's values include no such further random structures.", "To scale any error here, 0.1 eV is 4.4% of this crystal's gap in HSE06. The tests and other runs of ours that the methods' notes cite mostly used earlier builds of the programs."], "on r²SCAN": ["Aligned by the mean electrostatic potential, HSE06's valence-band top lies 0.25 eV below r²SCAN's, and its conduction-band bottom 0.16 eV above r²SCAN's, whose gap is 1.85 eV with the supercell's settings. Unless it is said below, a deep level stays put while those edges move, so its depth changes by that edge's shift.", "With r²SCAN, VASP also relaxed the states that are stable or nearly so in a larger supercell, of 128 atoms whose images lie 15.4 Å apart, and corrected them likewise. That changed their energies by +0.09 eV at 0 and −0.03 eV at −1. The results include those changes, while the structures and the relaxation that follows a capture are the first cell's. Any other charge takes the change of the nearest one that was repeated. Counting from the valence-band top, the first cell alone gave (0/−1) at 0.38 eV. A still larger cell might move (0/−1) by up to as much again, either way.", "At a charge of 0 the hole has a wide orbital made of the band's own states, so that hole's energy is counted from the valence-band top, and moves with it from r²SCAN to HSE06.", "At a charge of −1, it has 4 Ga at 2.36 Å, where P had 4 Ga at 2.36 Å. At a charge of 0, with one unpaired electron and 39% of the atoms' spin on one Ge and two P, it has 4 Ga at 2.36 to 2.42 Å, where P had 4 Ga at 2.36 Å.", "The following capture's numbers are only for information, and aren't settled, since a carrier has a wide orbital, which so small a cell confines. At a charge of 0 the defect can capture an electron from the conduction-band bottom, which frees 2.00 eV. The atoms then move, by 1.1 amu^½ Å in mass-weighted distance, and give 0.13 eV to phonons, so the emission peaks at 1.87 eV. Of that relaxation, 0.04 eV is the correction for the cell's size, mostly for the ions' polarisation beyond it. The motion and its forces are only those within the cell. By the forces that set off that motion, the phonons' mean energy is 34 meV, and so the Huang–Rhys factor is 3.7. That makes the band 0.16 eV wide at half its height in the cold, and 0.20 eV at 300 K. The two states' parabolas cross 6.8 eV up, which is the classical barrier to capture without light. Any error in HSE06's gap passes into these energies.", "These further numbers aren't settled. A state at a charge of +1 isn't counted, since a carrier is too loosely held for this method to be trusted on its energy. If it is counted, then by r²SCAN's own states, at +2, +1, 0 and −1, (+1/0) lies 0.02 eV above the valence-band top. A carrier in a wide orbital is counted from its band edge there, and moves with it from r²SCAN to HSE06. The energy of a hole in a wide orbital depends on the cell. At its one k-point, the perfect crystal's highest filled level lies 0.12 eV below the valence-band top. At a charge of 0 the search for a trapped hole found one that is bound by 0.62 eV, but only 22% of it lies on its leading atom. The distortion that traps the hole costs 0.22 eV, so that its light would peak at 1.43 eV.", "With the Fermi level at the valence-band top, the formation energy is 1.49 eV at a charge of +2. By these runs that charge is never stable, and in a larger cell the defect may not keep it.", "With the Fermi level less than 0.82 eV below the conduction-band bottom its energy is below zero, so it would form until it had pushed the Fermi level back.", "The chemical potentials rest on energies at 0 K in r²SCAN, by our DFT code, of the elements, the host and any competing phases, each relaxed within its symmetry and searched for lower magnetic states in small cells. Those phases were picked from lists of known and predicted crystals by earlier calculations and learned potentials' estimates, so one may have been missed. Unmeasured cells that seem to be only the host with a little of the guest weren't counted."], "on HSE06": ["Our DFT code then relaxed the perfect cell and five of the defect's structures in HSE06, on the same lattice. The perfect cell's atoms hardly moved. The valence-band top is the perfect cell's highest level, moved by HSE06's step from its k-point to the true top, and the gap of 2.3 eV is HSE06's by our DFT code.", "At each structure's end our DFT code searched for a lower electronic state, with the net spin free. The atoms were held in that search, so it can miss a state that is lower only once they have moved. For the states that count it found none more than 0.03 eV lower.", "With r²SCAN, VASP also relaxed the states that are stable or nearly so in a larger supercell, of 128 atoms whose images lie 15.4 Å apart, and corrected them likewise. That changed their energies by +0.09 eV at 0 and −0.03 eV at −1. HSE06 wasn't run in that cell, and its energies at those charges are given the same changes. A still larger cell might move a level by up to as much again, either way. Any other charge takes the change of the nearest one that was repeated.", "As the Fermi level rises through the gap, the defect's charge goes from +1 to 0, then −1. (+1/0) lies 0.10 eV above the valence-band top and 2.16 eV below the conduction-band bottom. (0/−1) lies 0.40 eV above the valence-band top and 1.86 eV below the conduction-band bottom.", "Counting from the valence-band top, the study from r²SCAN's energies, in the same gap, has (0/−1) at 0.26 eV.", "At a charge of −1, it has 4 Ga at 2.36 Å, where P had 4 Ga at 2.36 Å. At a charge of 0, with one unpaired electron and 47% of the atoms' spin on one Ge and two P, it has 4 Ga at 2.38 to 2.46 Å, where P had 4 Ga at 2.36 Å. At a charge of +1, it has 4 Ga at 2.38 to 2.55 Å, where P had 4 Ga at 2.36 Å.", "The defect's own relaxation in HSE06 gained 0.06 eV at +2, 0.05 eV at +1, 0.02 eV at 0 and 0.00 eV at −1.", "At a charge of 0 the defect can capture an electron from the conduction-band bottom, which frees 1.86 eV. The atoms then move, by 1.7 amu^½ Å in mass-weighted distance, and give 0.25 eV to phonons, so the emission peaks at 1.60 eV. Of that relaxation, 0.05 eV is the correction for the cell's size, mostly for the ions' polarisation beyond it. The motion and its forces are only those within the cell. By the forces that set off that motion, the phonons' mean energy is 33 meV, and so the Huang–Rhys factor is 7.8. That makes the band 0.21 eV wide at half its height in the cold, and 0.29 eV at 300 K. The two states' parabolas cross 2.5 eV up, which is the classical barrier to capture without light. Any error in HSE06's gap passes into these energies. Stiff modes rule the phonons' mean energy, so the Huang–Rhys factor is a lower bound. This hybrid's light, as it's calculated here, wasn't checked against measurement.", "The level (+1/0) lies so near the valence-band top that the charge +1 may not be stable."], "on DD-RSH-CAM": ["Our DFT code then relaxed the perfect cell and five of the defect's structures in DD-RSH-CAM, on the same lattice. The perfect cell's atoms hardly moved. The valence-band top is the perfect cell's highest level, moved by DD-RSH-CAM's step from its k-point to the true top, and the gap of 2.3 eV is DD-RSH-CAM's by our DFT code. DD-RSH-CAM's share of exact exchange falls from 100% at short range to 11% at long range, which is the inverse of the crystal's electronic permittivity, and is half way between at 0.4 Å.", "At each structure's end our DFT code searched for a lower electronic state, with the net spin free. The atoms were held in that search, so it can miss a state that is lower only once they have moved. For the states that count it found none more than 0.03 eV lower.", "With r²SCAN, VASP also relaxed the states that are stable or nearly so in a larger supercell, of 128 atoms whose images lie 15.4 Å apart, and corrected them likewise. That changed their energies by +0.09 eV at 0 and −0.03 eV at −1. DD-RSH-CAM wasn't run in that cell, and its energies at those charges are given the same changes. A still larger cell might move a level by up to as much again, either way. Any other charge takes the change of the nearest one that was repeated.", "As the Fermi level rises through the gap, the defect's charge goes from +1 to 0, then −1. (+1/0) lies 0.20 eV above the valence-band top and 2.11 eV below the conduction-band bottom. (0/−1) lies 0.51 eV above the valence-band top and 1.80 eV below the conduction-band bottom.", "Counting from the valence-band top, the study from r²SCAN's energies, in HSE06's gap of 2.3 eV, has (0/−1) at 0.26 eV. That puts (0/−1) 2.00 eV below HSE06's conduction-band bottom.", "At a charge of −1, it has 4 Ga at 2.37 Å, where P had 4 Ga at 2.36 Å. At a charge of 0, with one unpaired electron and 47% of the atoms' spin on one Ge and two P, it has 4 Ga at 2.39 to 2.46 Å, where P had 4 Ga at 2.36 Å. At a charge of +1, it has 4 Ga at 2.38 to 2.55 Å, where P had 4 Ga at 2.36 Å.", "The defect's own relaxation in DD-RSH-CAM gained 0.06 eV at +2, 0.05 eV at +1, 0.03 eV at 0 and 0.00 eV at −1.", "At a charge of 0 the defect can capture an electron from the conduction-band bottom, which frees 1.80 eV. The atoms then move, by 1.5 amu^½ Å in mass-weighted distance, and give 0.25 eV to phonons, so the emission peaks at 1.55 eV. Of that relaxation, 0.05 eV is the correction for the cell's size, mostly for the ions' polarisation beyond it. The motion and its forces are only those within the cell. By the forces that set off that motion, the phonons' mean energy is 32 meV, and so the Huang–Rhys factor is 7.7. That makes the band 0.21 eV wide at half its height in the cold, and 0.28 eV at 300 K. The two states' parabolas cross 2.4 eV up, which is the classical barrier to capture without light. Any error in DD-RSH-CAM's gap passes into these energies. Stiff modes rule the phonons' mean energy, so the Huang–Rhys factor is a lower bound. This hybrid's light, as it's calculated here, wasn't checked against measurement."]}, "run_times": ["HSE06 single point, with a search for lower states, in our DFT code (54 atoms): 87 s on 8 vCPUs (AMD EPYC).", "HSE06 relaxation, with a search for lower states, in our DFT code, 2 runs (54 atoms): 44 to 264 s each on 8 vCPUs (AMD EPYC).", "HSE06 band edges of the host in our DFT code (2 atoms): 6 s on 16 vCPUs (AMD EPYC).", "HSE06 relaxation, with a search for lower states, in our DFT code (54 atoms): 13 s on one H200.", "HSE06 relaxation, with a search for lower states, in our DFT code, 3 runs (54 atoms): 15 to 26 s each on one H100.", "DD-RSH-CAM single point, with a search for lower states, in our DFT code (54 atoms): 125 s on 8 vCPUs (AMD EPYC).", "DD-RSH-CAM relaxation, with a search for lower states, in our DFT code, 2 runs (54 atoms): 57 to 628 s each on 8 vCPUs (AMD EPYC, Intel Xeon).", "DD-RSH-CAM band edges of the host in our DFT code (2 atoms): 6 s on 16 vCPUs (AMD EPYC).", "DD-RSH-CAM relaxation, with a search for lower states, in our DFT code, 4 runs (54 atoms): 19 to 34 s each on one H100.", "HSE06 single point, with a search for lower states, in our DFT code (54 atoms): 13 s on one H200.", "DD-RSH-CAM single point, with a search for lower states, in our DFT code (54 atoms): 19 s on one H200.", "HSE06 single point of a reference in our DFT code, 2 runs (2 to 4 atoms): 9 to 16 s each on 8 vCPUs (AMD EPYC).", "r²SCAN single point, with a search for lower states, in our DFT code, 3 runs (54 atoms): 27 to 45 s each on 8 vCPUs (AMD EPYC).", "r²SCAN single point of a reference in our DFT code, 2 runs (2 to 4 atoms): 3 to 4 s each on 8 vCPUs (AMD EPYC)."]}